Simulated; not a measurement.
{"formula": "Ca3ZnSn2", "space_group": "Pnma", "property": "Mössbauer parameters", "of": {"nucleus": "119Sn"}, "method": {"name": "r²SCAN", "program": "dft", "known_error": "In our tests its isomer shifts missed 27 measured ones by 0.12 mm/s on average, and its splittings were typically a quarter off, and too large for tin(II)."}, "notes": ["The parameters are for atoms at rest. Velocities are for the γ ray of 23.87 keV. The splitting has the sign of eQVzz, for the excited level's tabulated quadrupole moment Q of −132 mb (Stone, IAEA, INDC(NDS)-0833, 2021). A site's number counts its element's sites in the structure's order.", "The hyperfine field rests on the calculated magnetic order, leaves out its orbital and dipolar parts, and isn't given as a value. At Sb in Pd₂MnSb it was 15% too large (Phys. Rev. C 13, OSTI 7362589).", "The isomer shift is against CaSnO₃ or SnO₂, from the density at the nucleus by a straight line that is fitted to the measured shifts of 27 sites. How well it ranks similar crystals hasn't been tested.", "Spin–orbit coupling is left out, which can move the gradients at and beside Sn. In our tests it moved some heavy elements' by next to nothing, and Bi's in Bi₂Se₃ by over half.", "The gradients are those of the magnetic state, whose order, uneven filling of the orbitals or slight distortion can give a site a gradient or an asymmetry that the structure's symmetry forbids."], "caution": "The crystal's structure or ground state is in some doubt; see the notes after the results.", "structure": {"cell": {"a": 12.458, "b": 4.508, "c": 12.421}, "sites": [["Ca", "4c", 0.0549, 0.25, 0.1205], ["Ca", "4c", 0.2115, 0.25, 0.8016], ["Ca", "4c", 0.3758, 0.25, 0.0581], ["Zn", "4c", 0.129, 0.25, 0.3693], ["Sn", "4c", 0.3071, 0.25, 0.4931], ["Sn", "4c", 0.4774, 0.25, 0.8138]], "relaxed_in": "r²SCAN", "starting_structure": "a calculated one from the Alexandria database"}, "values": {"sites": {"Sn1": {"isomer_shift_mm_per_s": 1.93, "quadrupole_splitting_mm_per_s": -0.51, "Vzz_1e21_V_per_m2": 6.11, "asymmetry": 0.31, "Vzz_axis": "at 38° to its shortest bond (to Zn)", "contact_hyperfine_field_T": null}, "Sn2": {"isomer_shift_mm_per_s": 1.83, "quadrupole_splitting_mm_per_s": -0.6, "Vzz_1e21_V_per_m2": 7.08, "asymmetry": 0.36, "Vzz_axis": "along b", "contact_hyperfine_field_T": null}}, "mean_isomer_shift_mm_per_s": 1.88}, "ground_state": {"method": "r²SCAN", "program": "dft", "energy_above_hull_meV_per_atom": 33, "magnetic_order": "ferromagnetic", "kind_of_order_is_decided_in_this_method": false}, "notes_on_the_results": {"notes": ["At Sn1 the calculation gives a contact hyperfine field of +1.7 T, counted as positive along the crystal's net spin moment.", "At Sn2 the calculation gives a contact hyperfine field of +0.9 T, counted as positive along the crystal's net spin moment.", "By Löwdin's projections, Sn1's valence shell holds 1.51 s and 3.66 p electrons, of which the p orbital along the axis of Vzz holds 1.18 electrons, and the two across it 1.24 each on average; Sn2's valence shell holds 1.50 s and 3.79 p electrons, of which the p orbital along the axis of Vzz holds 1.21 electrons, and the two across it 1.29 each on average. These counts move charge from anions to cations, so they compare only between sites with like neighbours, and to about 0.03 electron. In our tests an imbalance of under 0.2 electron followed the gradient poorly. In a few test crystals an s electron was worth about +3.6 mm/s of shift, and a p electron −0.4.", "The remaining notes are on the crystal's structure and ground state.", "The magnetic order is undecided, since a rougher run with opposed spins, which are slight within the atomic spheres, ended near or below parallel spins and wasn't followed up. DFT often gives a metal weak moments that the real one lacks, so this one's may not be real."]}, "run_times": {"this_property": ["r²SCAN single point with electric field gradients, 2 runs (24 atoms, spin-polarised): 1.9 min (264 k-points) and 2.5 min (126 k-points) on 16 vCPUs.", "r²SCAN single point (24 atoms, 126 k-points, spin-polarised): 6.5 min on 16 vCPUs (Intel Xeon).", "Together these used 2.9 vCPU-hours."]}}